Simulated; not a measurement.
{"formula": "Nb3Te0.75Au0.25", "space_group": "Pm-3n", "property": "random alloy", "of": {"alloy": "Nb3Te1-xAux", "x": 0.25}, "method": {"name": "r²SCAN on a special quasirandom cell of 64 atoms, at 0 K and without the entropy of mixing", "program": "The DFT code, and icet 4.0 for the arrangement", "known_error": "We have no test on such alloys, and in our tests on eight alloys of two metals, the mixing energy missed the measured or fitted one by 17 meV per atom on average, and by 48 in Cu–Au."}, "notes": ["The cell holds only 4 Au atoms, so it is a rough stand-in for a random alloy.", "The distances are means over each shared site's 12 nearest atoms."], "structure": {"cell": {"a": 5.258}, "sites": [["Nb", "6c", 0.25, 0, 0.5], [{"Te": 0.75, "Au": 0.25}, "2a", 0, 0, 0]], "relaxed_in": "r²SCAN", "starting_structure": "one between the relaxed Nb3Te and Nb3Au, both begun in the structure of Nb3Te, which is a measured one from the Crystallography Open Database"}, "values": {"mixing_energy_meV_per_atom": -0.7, "interaction_parameter_eV_per_shared_site": -0.014, "formation_energy_eV_per_atom": -0.206, "net_spin_moment_μB_per_atom": 0.0, "density_g_per_cm3": 9.68, "volume_Å3_per_atom": 18.17, "volume_above_vegards_law_percent": 0.1, "mean_nearest_neighbour_distances_Å": {"Nb–Te": 2.94, "Nb–Au": 2.93}}, "ground_state": {"method": "r²SCAN", "program": "dft", "energy_above_hull_meV_per_atom": 28}, "notes_on_the_results": {"notes": ["Among measured and predicted phases the hull is of Nb7Au (P4/mmm), Nb5Te4 (I4/m) and Nb, and lies 29 meV per atom below the end members in this structure, from which the mixing energy is taken.", "The mixing energy takes the end members on the cell's own k-points, and would be −1.1 meV per atom with them on their usual meshes. In our tests on small cells of metals, the k-points left errors of up to 4 meV per atom in the mixing energy.", "The cell's spins were started in the ferromagnetic order that was found for Nb3Au. No other start was tried, so a lower state may exist, and a real alloy's spins may be disordered. The mixing energy is taken from each end member's own lowest state, which for Nb3Te has no moments.", "The cell ended with next to no moment.", "The structure is the supercell's average, in Nb3Te's symmetry, and the atoms lie up to 0.06 Å from its sites. A learned potential took the relaxation's first steps, and DFT finished it.", "The formation energy is relative to bcc Nb, trigonal Te and fcc Au."]}, "run_times": {"this_property": ["The learned potential PET-MAD, first guess at the structure, which DFT may not use, 2 runs (8 atoms): 10 to 11 s each on 4 vCPUs (Intel Xeon).", "r²SCAN single point, 5 runs (8 atoms): from 5 s (686 k-points) to 8 s (256 k-points, spin-polarised, light settings) on 4 vCPUs (AMD EPYC), summing to 32 s.", "r²SCAN relaxation (8 atoms, 256 k-points, 4 steps): 5 s on 4 vCPUs (AMD EPYC).", "r²SCAN single point with band energies (8 atoms, 500 k-points, bands at 78 k-points): 9 s on 4 vCPUs (AMD EPYC).", "r²SCAN single point with density of states (8 atoms, 128 k-points, 1,024-point k-mesh for the density of states): 9 s on 4 vCPUs (AMD EPYC).", "r²SCAN+SOC single point with density of states (8 atoms, 128 k-points, 1,024-point k-mesh for the density of states): 8 s on 16 vCPUs (AMD EPYC).", "r²SCAN single point, 13 runs: from 6 s (8 atoms, 256 k-points, light settings) to 2.2 min (8 atoms, 768 k-points, spin-polarised) on 4 vCPUs (AMD EPYC), summing to 7.9 min.", "r²SCAN single point, 3 runs: from 12 s (16 atoms, 128 k-points, spin-polarised, light settings) to 4.1 min (64 atoms, 96 k-points) on 16 vCPUs (AMD EPYC), summing to 4.7 min.", "r²SCAN relaxation (8 atoms, 256 k-points, spin-polarised, 4 steps): 18 s on 4 vCPUs (AMD EPYC).", "r²SCAN relaxation, 2 runs (64 atoms, 45 k-points, spin-polarised, 5 steps): 10 to 12 min each on 16 vCPUs (AMD EPYC).", "r²SCAN single point with band energies (8 atoms, 686 k-points, bands at 78 k-points, spin-polarised): 12 s on 16 vCPUs (AMD EPYC).", "The learned potential PET-OMat, relaxations of the shaken end members, with the choice of their supercell (64 atoms): 21 s on 4 vCPUs (Intel Xeon).", "icet and the learned potential PET-OMat, search for a special quasirandom structure, and its relaxation to start DFT from (64 atoms): 25 s on 4 vCPUs (Intel Xeon).", "Together these used 7.9 vCPU-hours.", "Of these, the runs added for a random alloy's supercell (methods run: a learned potential, r²SCAN) used 7.8 vCPU-hours.", "A calculation may also rest on runs that weren't added for it.", "Its runs, timed or not, include those on its pure end members."]}}